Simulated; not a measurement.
{"formula": "K2Ca3I8", "space_group": "C2/m", "property": "relaxed structure and formation energy", "method": {"name": "r²SCAN+rVV10", "program": "our DFT code", "known_error": "On compounds with a large volume per atom in our tests, it missed measured formation enthalpies by 0.06 eV per atom and volumes by 1.7% on average. Its competing phases and elements may have used any of our builds. Put on one zero, their energies agreed within 0.13 meV per atom in nine of ten, but about one magnetic run in fifty ended in another state."}, "notes": ["A learned potential took the relaxation's first steps, and DFT finished it. No distortion of lower symmetry was looked for, except any that an order of spins or orbitals brings, so the crystal may be unstable against one.", "The values with spin–orbit coupling rest on a further run, with no atom moved. All the others leave it out. In our tests on six compounds, our DFT code and VASP differed by 0.01 eV per atom on average in the coupling's effect on the formation energy.", "The hull is built from a list of measured and predicted phases of these elements, in the same method. Most of those were relaxed by a learned potential and then loosely by DFT, which in a few left the potential's cell as it was.", "A label such as Ca1 counts that element's sites, in the structure's order.", "The formation energy is relative to bcc K, fcc Ca and solid I₂.", "Our list of phases has no other structure of this formula, so none was compared.", "The gap of a halide in r²SCAN+rVV10 is typically 25 to 35% too narrow, by our tests.", "With spin–orbit coupling a gap in r²SCAN+rVV10 is usually too narrow, so it needn't be nearer the real one than the gap without."], "structure": {"cell": {"a": 17.023, "b": 9.048, "c": 7.846, "beta": 107.82}, "sites": [["K", "4i", 0.2589, 0, 0.836], ["Ca", "2a", 0, 0, 0], ["Ca", "4h", 0, 0.2593, 0.5], ["I", "4i", 0.1078, 0, 0.4054], ["I", "4i", 0.3834, 0, 0.561], ["I", "8j", 0.1081, 0.2409, 0.9009]], "relaxed_in": "r²SCAN+rVV10", "before_relaxation": {"source": "a calculated one from the Alexandria database", "space_group": "C2/m", "cell": {"a": 17.334, "b": 9.297, "c": 8.003, "beta": 107.9}, "sites": [["K", "4i", 0.2643, 0, 0.8394], ["Ca", "2a", 0, 0, 0], ["Ca", "4h", 0, 0.2578, 0.5], ["I", "4i", 0.1051, 0, 0.404], ["I", "4i", 0.387, 0, 0.5591], ["I", "8j", 0.1081, 0.2332, 0.8961]]}}, "values": {"formation_energy_eV_per_atom": -1.78, "energy_above_hull_meV_per_atom": 30, "cohesive_energy_eV_per_atom": 3.33, "band_gap_eV": 4.42, "gap_is_direct": false, "least_direct_gap_eV": 4.47, "density_g_per_cm3": 3.5, "volume_Å3_per_atom": 44.25, "magnetic_order": "none", "formation_energy_with_spin_orbit_eV_per_atom": -1.762, "band_gap_with_spin_orbit_eV": 4.12, "least_direct_gap_with_spin_orbit_eV": 4.17, "dimensions_of_bonding": 3, "is_polar": false, "nearest_neighbours_Å": {"Ca–I": 3.08, "K–I": 3.46}, "neighbours": {"K": "6 I at 3.46 to 3.57 Å [KI₆ trigonal prism]", "Ca1": "6 I (4 at 3.10 and 2 at 3.15 Å) [CaI₆ octahedron]", "Ca2": "6 I (2 at 3.08, 2 at 3.12 and 2 at 3.20 Å) [CaI₆ octahedron, angles 86 to 95°]", "I1": "3 Ca (1 at 3.15 and 2 at 3.20 Å) and 1 K at 3.57 Å", "I2": "2 Ca at 3.08 Å (90° apart) and 1 K at 3.46 Å", "I3": "2 Ca at 3.10 and 3.12 Å (94° apart) and 2 K at 3.47 and 3.52 Å"}, "lowest_mixture_of_other_formulas": [{"formula": "KCaI3", "space_group": "Cmcm", "share_of_atoms": 0.769, "formation_energy_eV_per_atom": -1.798, "structure_is_from": "the Materials Project"}, {"formula": "CaI2", "space_group": "P-3m1", "share_of_atoms": 0.231, "formation_energy_eV_per_atom": -1.849, "structure_is_from": "the Materials Project"}], "energy_above_that_mixture_meV_per_atom": 30}, "notes_on_the_results": {"notes": ["Through its 6 I, each Ca shares edges with 4 Ca. That count leaves out K.", "The relaxed crystal is itself among the listed phases, one from Alexandria.", "No moments survive from a start with parallel spins.", "The band gap is indirect, from the zone-boundary point k = (1, 0, 0) to the zone-boundary point k = (0, 0, 0.5). The least direct gap lies at Γ. Here k is in the reciprocal axes of the conventional cell."]}, "run_times": {"relaxation_and_ground_state": ["The learned potential PET-MAD, first guess at the structure, which DFT may not use (13 atoms): 13 s on 4 vCPUs (AMD EPYC).", "Our DFT code, r²SCAN+rVV10 single point, 2 runs (13 atoms): 9 s (15 k-points) and 19 s (24 k-points, spin-polarised) on 4 vCPUs.", "Our DFT code, r²SCAN+rVV10 relaxation, 2 runs (13 atoms): 32 s (24 k-points, 6 steps) and 36 s (64 k-points, 2 steps) on 4 vCPUs (Intel Xeon 6975P-C).", "Our DFT code, r²SCAN+rVV10 single point with band energies, 3 runs (13 atoms, 24 k-points): from 15 s (bands at 15 k-points) to 36 s (bands at 59 k-points) on 4 vCPUs, summing to 81 s.", "Our DFT code, r²SCAN+rVV10+SOC single point with band energies (13 atoms, 15 k-points, bands at 11 k-points): 43 s on 4 vCPUs (AMD EPYC).", "Our DFT code, r²SCAN+rVV10+SOC single point with band energies (13 atoms, 15 k-points, with a search for the band edges over many further k-points): 19 s on 16 vCPUs (AMD EPYC).", "Together these used 21 vCPU-minutes."]}}